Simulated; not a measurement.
{"property": "capture of carriers at a defect's level", "host": "zinc-blende GaAs", "formula": "GaAs", "space_group": "F-43m", "defect": "Be on a site of Ga next to a vacancy of Ga", "symbol": "Be_Ga–v_Ga", "level": "(-2/-3)", "series": ["Capture at the levels of Be_Ga–v_Ga in zinc-blende GaAs", "Capture at the (-2/-3) level of Be_Ga in zinc-blende GaAs, alone and with a neighbouring defect", "Capture at the (-2/-3) level of v_Ga in zinc-blende GaAs, alone and with a neighbouring defect"], "method": "Every value is calculated by DFT, and not measured, in our plane-wave PAW DFT code. Each is under its method's name: the screened hybrid HSE06; DD-r²SCAN, which is r²SCAN with a share of 1/ε∞ = 0.086 of unscreened exact exchange; the middle-range hybrid HISS; or plain r²SCAN, whose gap is too narrow. The cell has 216 sites, on r²SCAN's lattice, with one mean-value k-point and smooth cutoffs centred on 300 eV (HSE06 and HISS) and 360 eV (DD-r²SCAN and r²SCAN). The defect's runs and the band edges take large frozen cores for As. Each charge's start came from a search of many sites, shapes and spins in r²SCAN and HSE06, on an earlier build. HSE06 relaxed those starts. To find two states that a downhill path joins, one charge's structure is then given the other charge and relaxed. Each method relaxed both states at those spins, and followed each along the line through the minima, with closed shells kept unpolarised. Lower electronic states were searched for at both minima's structures, and not at the other points. The points take a looser SCF tolerance than the default, which moved a test's energy by under 0.2 meV. Where the carrier leaves its orbital on the defect, the difference of the two curves is extended as a straight line. Levels have Kumagai and Oba's correction (Phys. Rev. B 89, 195205), and count from that method's own band edges. The ions beyond the cell are added, as a second vibration that a point charge displaces, to the relaxation energies, Huang–Rhys factors, light, barriers and cross-sections. Cross-sections follow Alkauskas, Yan and Van de Walle (Phys. Rev. B 90, 075202), on each method's anharmonic curves. All take HSE06's electron–phonon coupling with the bands within 26 meV of the edge, uncorrected for the cell's charge, and a point charge's Sommerfeld factor at HSE06's harmonic mean mass. That analysis is by our own code. There is no spin–orbit coupling, dispersion term, vibrational entropy or narrowing of the gap by vibrations.", "lab_check": {"result": "This kind missed most of the marks that were set before it was compared with measurements. Only its levels passed. The figures are HSE06's, mostly for Si, Ge and GaN, and no gate oxide or silicon nitride was checked.", "levels": "Passed in HSE06 and DD-r²SCAN, and missed in the other two. 55 of 57 were found, and missed by 0.13 eV on average (10% of the gap), and by up to 0.67. DD-r²SCAN's missed by 0.13, HISS's by 0.18 and r²SCAN's by 0.28. Differences within a host missed by 0.14 eV, which is 90% of their mean size, though those over 0.2 eV had the right sign in 93% of pairs. The only three in oxides (Ga₂O₃ and ZnO) were all about 0.4 eV too shallow (34 to 71% of their depth). HSE06's gaps of GaN and AlN are 8% too narrow, and the other hybrids' 5 to 16% too wide. Oxides' gaps may be further off.", "relaxation_energies": "Missed. 20 were too large by 0.17 eV on average (53% of the measured mean), as an offset and not a factor, and the other hybrids' were larger still. In GaN about 0.07 eV of that comes from how the measured ones are defined. Changes within a host were good to 28%, and those over 0.1 eV had the right sign in 96% of pairs. Ten phonon energies were 37% too low, largely as they leave out the ions beyond the cell.", "light": "Missed. All 16 energies were too low, by 0.45 eV on average (17%; DD-r²SCAN's missed by 12% and HISS's by 11%) and by up to 1.3 in ZnO, though changes over 0.2 eV within a host all had the right sign. Ten widths in GaN were within 11% on average, but their order was unreliable.", "cross_sections": "Missed badly. 30 of 44 got a value. The 16 that release under three times their relaxation energy were off by a median factor of 10, and by up to 10⁵. The other 14 were off by a median factor of about 6,000, and by up to 10¹⁰ or more, nearly all too low, as were all 7 at attractive centres.", "barriers": "Missed. The cross-sections' own had a value for only 11, which missed by 0.02 eV on average, or as much as their size. Of the 16 classical barriers on the curves, 8 were under 0.1 eV, and the rest were 0.12 to 2.3 eV. So a high barrier or a small cross-section here doesn't show that the real capture is slow."}, "known_error": "A random sample, of 69 levels of 25 defects, was repeated in HSE06 in a cell about twice as large, at one k-point. In gaps over 2 eV the levels moved by 0.3% of the gap on average, the relaxation energies by 1.5% of their mean and the barriers by 5% of theirs. In narrower gaps those were 1.3%, 7% and 27%, the last mostly in a few cases. Cross-sections typically moved under twofold, but at worst by over 10⁵ (in Ge). By the later, fuller set of those repeats, about one in nine distances between the minima, and one in seven Huang–Rhys factors, moved by 10% or more. Searching 26 crossings in all coordinates changed their barriers by about 20% of their mean, and lowered 5 by over 0.1 eV. In a small cell, VASP's HSE06 repeated 172 sums of the two relaxation energies to 0.3% of their mean in the wider gaps, and to 0.5% in the narrower. In one more it ended in another electronic state, and was 55% higher. A barrier that rests on an extended curve is rough. Searching 61 defects again, with three times the random moves, found a lower state at 7 of their 183 stable charges (4%).", "definitions": "Q is the mass-weighted distance along the straight line from the higher charge's minimum (x = 0) to the lower's (x = 1). A charge's relaxation energy is its energy at the other's structure above its own minimum. Its phonon energy is from the cell's curvature along Q about that minimum, and its Huang–Rhys factor counts the phonons in its relaxation. A barrier on the curves is the least classical energy at which the two states meet, with the carrier at its band's edge. Tunnelling or a crossing off the line can make a real activation energy far lower, and a repulsive centre's field adds to it. Marcus's is (released − λ)²/4λ, for the mean relaxation energy λ, where the two are within twofold. A capture is inverted if it releases more than the final charge's relaxation energy. Light's energies are vertical ones, between the level and that band's edge. They're given where they lie in the gap and both charges keep the carrier on the defect, and don't show that it glows. A width is at half height, for a Gaussian. It takes one vibration along the line for all those in the cell, and so is narrower than they would give wherever soft and stiff ones both take part. A cross-section is for direct capture by many phonons alone, into one final structure, and is the coefficient over √(3kT/m), with the density-of-states mass. It leaves out capture through excited or hydrogen-like states, other vibrations, Auger capture and light, so a real one can be far larger. The carrier is taken to be in its band, though many oxides trap holes by themselves. A host's atom between the sites, with an empty site beside it, has sometimes just swung aside by about 1 Å, with its bonds whole. A small v is a vacancy.", "notes_with_values_in_HSE06_unless_they_name_another_method": ["Some of these results are doubtful; see the notes after them."], "band_gap_eV": {"HSE06": 1.35, "DD-r²SCAN": 1.35, "HISS": 1.72, "r²SCAN": 0.96}, "level_above_valence_band_eV": {"HSE06": 0.67, "DD-r²SCAN": 0.7, "HISS": 0.88, "r²SCAN": 0.53}, "distance_between_the_minima_u½Å": {"HSE06": 3.12, "DD-r²SCAN": 2.98, "HISS": 3.93, "r²SCAN": 2.02}, "longest_move_of_an_atom_Å": {"HSE06": 0.21, "DD-r²SCAN": 0.21, "HISS": 0.32, "r²SCAN": 0.1}, "part_of_each_relaxation_energy_from_ions_beyond_the_cell_eV": 0.01, "states": [{"charge": -2, "net_spin_μB": 2, "structure_in_HSE06": "One Be lies on a 4-fold site of Ga, with 4 As at 2.27 to 2.30 Å. A 4-fold site of Ga is empty, 4.02 Å from the Be.", "relaxation_is_a_rough_one_from_an_extended_curve_in": "DD-r²SCAN", "relaxation_energy_eV": {"HSE06": 0.13, "DD-r²SCAN": 0.12, "HISS": 0.23, "r²SCAN": 0.08}, "phonon_energy_meV": {"HSE06": 11, "DD-r²SCAN": 11, "HISS": 12, "r²SCAN": 12}, "Huang_Rhys_factor": {"HSE06": 11.0, "DD-r²SCAN": 11.0, "HISS": 18.0, "r²SCAN": 5.8}}, {"charge": -3, "net_spin_μB": 1, "structure_in_HSE06": "One Be lies on a 4-fold site of Ga, with 4 As at 2.27 to 2.30 Å. A 4-fold site of Ga is empty, 4.02 Å from the Be.", "relaxation_energy_eV": {"HSE06": 0.22, "DD-r²SCAN": 0.21, "HISS": 0.36, "r²SCAN": 0.11}, "phonon_energy_meV": {"HSE06": 13, "DD-r²SCAN": 13, "HISS": 14, "r²SCAN": 14}, "Huang_Rhys_factor": {"HSE06": 16.0, "DD-r²SCAN": 15.0, "HISS": 25.0, "r²SCAN": 7.1}}], "electron_capture": {"reaction": "Be_Ga–v_Ga(-2) + e⁻ → Be_Ga–v_Ga(-3)", "centre": "repulsive", "energy_released_eV": {"HSE06": 0.68, "DD-r²SCAN": 0.65, "HISS": 0.84, "r²SCAN": 0.43}, "barrier_rests_on_an_extended_curve_in": "HSE06, DD-r²SCAN and HISS", "barrier_on_the_curves_eV": {"HSE06": 0.2, "DD-r²SCAN": 0.19, "HISS": 0.15, "r²SCAN": 0.18}, "Marcus's_barrier_eV": {"HSE06": 0.37, "DD-r²SCAN": 0.36, "HISS": 0.26, "r²SCAN": 0.31}, "emitted_light_eV": {"HSE06": 0.46, "DD-r²SCAN": 0.45, "HISS": 0.48, "r²SCAN": 0.33}, "its_width_at_0_K_eV": {"HSE06": 0.14, "DD-r²SCAN": 0.14, "HISS": 0.17, "r²SCAN": 0.1}, "absorbed_light_that_frees_the_carrier_eV": {"HSE06": 0.81, "HISS": 1.06, "r²SCAN": 0.51}, "doubts_on_the_cross_section": "In HSE06 the capture releases over three times its relaxation energy, where one vibration gives far too little, and other routes usually take over. The coupling is that of one of several orbitals of nearly the same energy, so the carrier's own may differ.", "direct_multiphonon_cross_section_at_300_K_cm²": {"HSE06": 1.5e-20, "DD-r²SCAN": 2.1e-20, "HISS": 7.8e-20, "r²SCAN": 3.4e-20}, "its_range_among_the_hybrids_in_decades": 0.7, "in_HSE06": {"coupling_eV_per_u½Å": 0.0016, "coupling_taken_at": "Be_Ga–v_Ga(-3)", "Sommerfeld_factor_at_300_K": 0.064, "coefficient_at_300_K_cm³_per_s": 7.1e-13, "cross_section_cm²": {"150 K": 6.8e-23, "450 K": 1.5e-19}, "its_activation_energy_near_300_K_eV": 0.17}}, "hole_capture": {"reaction": "Be_Ga–v_Ga(-3) + h⁺ → Be_Ga–v_Ga(-2)", "centre": "attractive", "energy_released_eV": {"HSE06": 0.67, "DD-r²SCAN": 0.7, "HISS": 0.88, "r²SCAN": 0.53}, "barrier_rests_on_an_extended_curve_in": "HSE06, DD-r²SCAN, HISS and r²SCAN", "barrier_on_the_curves_eV": {"HSE06": "0.7 to 1.1, by where the extension begins", "DD-r²SCAN": 0.87, "HISS": "0.6 to 1.2, by where the extension begins", "r²SCAN": 0.86}, "Marcus's_barrier_eV": {"HSE06": 0.36, "DD-r²SCAN": 0.43, "HISS": 0.3, "r²SCAN": 0.51}, "emitted_light_eV": {"HSE06": 0.54, "HISS": 0.65, "r²SCAN": 0.45}, "its_width_at_0_K_eV": {"HSE06": 0.08, "HISS": 0.09, "r²SCAN": 0.08}, "absorbed_light_that_frees_the_carrier_eV": {"HSE06": 0.89, "DD-r²SCAN": 0.9, "HISS": 1.23, "r²SCAN": 0.63}, "doubts_on_the_cross_section": "An attractive centre often captures much faster through its hydrogen-like states.", "direct_multiphonon_cross_section_at_300_K_cm²": {"DD-r²SCAN": 5e-22, "r²SCAN": 8.1e-21}, "in_HSE06": {"coupling_eV_per_u½Å": 0.026, "coupling_taken_at": "Be_Ga–v_Ga(-2)", "Sommerfeld_factor_at_300_K": 13.0}}, "agreement_between_methods": {"the_level_lies": {"in the gap's lower half": "HSE06", "in the gap's upper half": "DD-r²SCAN, HISS and r²SCAN"}, "the_lower_barrier_on_the_curves_is": {"the electron's": "DD-r²SCAN and r²SCAN"}, "the_electron's_capture_is": {"inverted": "HSE06, DD-r²SCAN, HISS and r²SCAN"}, "the_hole's_capture_is": {"inverted": "HSE06, DD-r²SCAN, HISS and r²SCAN"}, "range_of_λ_among_the_hybrids_as_percent_of_its_mean": 60}, "atoms_in_HSE06": {"orbital_that_takes_the_carrier": "By Löwdin's projections at x = 0.5 and one k-point, which can make like atoms differ, it has 32% on As7 (mostly p) and 12% on As2 (mostly p), and 17% on the half of the atoms that is furthest from the defect.", "bonds_and_near_distances_that_change_most_Å_from_-2_to_-3": ["As5–As7 4.011 → 3.826", "As7–As1 3.664 → 3.522", "As2–As7 3.653 → 3.550", "Ga2–As7 2.471 → 2.429", "As2–Ga1 2.457 → 2.421", "As8–Ga2 2.455 → 2.486", "Ga3–As10 2.455 → 2.485", "Ga4–As9 2.456 → 2.484", "Ga2–As3 2.446 → 2.473"], "shortest_distances_between_a_vacancy's_neighbours_Å": ["As–As 3.55 → 3.52 (4.01 in the perfect crystal)", "As–As 3.66 → 3.52 (4.01 in the perfect crystal)", "As–As 3.65 → 3.55 (4.01 in the perfect crystal)", "As–As 3.81 → 3.82 (4.01 in the perfect crystal)", "As–As 4.01 → 3.83 (4.01 in the perfect crystal)", "As–As 3.98 → 3.98 (4.01 in the perfect crystal)"], "columns": "atom | place at x = 0, in Å from the defect's middle | move to x = 1, in Å | moments at x = 0 and 1, in μB | Bader charges likewise", "nearest_atoms": ["Be1 | -1.43 0.02 1.42 | 0.02 0.01 0.01 | 0.03 0.02 | 1.54 1.54", "As1 | 0.17 1.22 -2.61 | -0.01 -0.02 -0.02 | 0.04 0.02 | -0.66 -0.64", "As2 | 2.71 -1.27 -2.62 | -0.05 -0.02 -0.04 | 0.12 0.02 | -0.65 -0.64", "As3 | -0.09 1.31 2.74 | 0.02 0.02 -0.01 | 0.00 0.00 | -1.03 -1.04", "As4 | -2.72 1.32 0.08 | 0.01 0.00 0.00 | 0.00 0.00 | -1.04 -1.04", "As5 | -0.15 -1.37 0.15 | 0.00 0.00 0.01 | 0.60 0.59 | -0.79 -0.78", "As6 | -2.73 -1.35 2.72 | 0.00 0.01 0.00 | 0.05 0.05 | -1.00 -1.00", "As7 | 2.80 1.34 -0.06 | -0.15 -0.12 -0.08 | 0.45 0.03 | -0.58 -0.65", "Ga1 | 1.49 -2.75 -4.15 | 0.03 -0.03 -0.04 | 0.02 0.00 | 0.78 0.77", "Ga2 | 1.36 2.74 1.38 | 0.11 -0.03 -0.01 | 0.03 0.00 | 0.79 0.77", "Ga3 | 4.24 -0.03 1.37 | -0.05 0.10 -0.03 | 0.02 0.00 | 0.79 0.77", "Ga4 | 4.23 2.78 -1.43 | -0.07 -0.06 0.10 | 0.02 0.01 | 0.79 0.77", "As8 | -0.02 4.20 -0.03 | 0.03 -0.02 0.03 | 0.00 0.00 | -0.82 -0.83", "As9 | 5.67 1.38 -2.85 | -0.04 0.00 0.03 | 0.00 0.00 | -0.82 -0.83", "As10 | 5.67 -1.46 -0.02 | -0.04 0.03 0.01 | 0.00 0.00 | -0.82 -0.83"]}, "curves_in_HSE06": {"columns": "x | Q in u½Å | the cell's energy in eV above its own minimum, of Be_Ga–v_Ga(-2) | of Be_Ga–v_Ga(-3). Brackets mark a point that the curve leaves out, as one charge's electrons are changing their state there or before it, and a dash one that wasn't obtained.", "points": ["-3.88 | -12.10 | 2.585 | –", "-2.86 | -8.90 | 1.394 | –", "-1.92 | -6.00 | 0.616 | –", "-1.04 | -3.24 | 0.170 | (0.751)", "0.00 | 0.00 | 0.000 | 0.200", "0.25 | 0.78 | 0.008 | 0.113", "0.50 | 1.56 | 0.031 | 0.050", "0.75 | 2.34 | 0.067 | 0.013", "1.00 | 3.12 | 0.114 | 0.000", "1.83 | 5.71 | (0.353) | 0.139", "2.73 | 8.50 | (0.843) | 0.596", "3.66 | 11.40 | – | 1.387", "4.68 | 14.59 | – | 2.553"]}, "host_crystal": {"primitive_cell_Å": ["2.8340 -2.8341 0.0000", "-2.8340 0.0000 -2.8340", "2.8340 2.8341 0.0000"], "supercell_matrix": [[3, 6, 3], [3, 0, 3], [3, 0, -3]], "nearest_image_Å": 17, "means_over_directions_in_r²SCAN": {"optical_permittivity": 11.67, "static_permittivity": 13.6, "mean_longitudinal_optical_phonon_meV": 36}, "masses_of_one_band_and_valley_in_HSE06": {"electron": {"density_of_states": 0.061, "harmonic_mean": 0.061}, "hole": {"density_of_states": 0.58, "harmonic_mean": 0.13}}}, "notes_on_the_results": {"notes_with_values_in_HSE06_unless_they_name_another_method": ["In the search for starts this pair at -2 and -3 lay above its separated parts at every Fermi level, so there it isn't bound, and would last only while they can't move.", "In this host bonds that should be equal can come out slightly unequal. "]}, "run_times": ["HSE06 relaxation and search for lower electronic states in our DFT code, 3 runs (215 atoms): 27 to 52 s each on one H100.", "HSE06 in our DFT code: both charges' relaxations, the points of both curves, and the searches for lower electronic states (215 atoms): 316 s on one H100.", "HSE06 relaxation of the perfect supercell, and band edges in the primitive cell, in our DFT code (216 atoms): 13 s on one H200.", "HSE06 electron–phonon couplings with the band edges in our DFT code (215 atoms): 214 s on one H100.", "DD-r²SCAN in our DFT code: both charges' relaxations, the points of both curves, and the searches for lower electronic states (215 atoms): 375 s on one H100.", "DD-r²SCAN relaxation of the perfect supercell, and band edges in the primitive cell, in our DFT code (216 atoms): 17 s on one H100.", "HISS in our DFT code: both charges' relaxations, the points of both curves, and the searches for lower electronic states (215 atoms): 448 s on one H100.", "HISS relaxation of the perfect supercell, and band edges in the primitive cell, in our DFT code (216 atoms): 24 s on one H100.", "r²SCAN in our DFT code: both charges' relaxations, the points of both curves, and the searches for lower electronic states (215 atoms): 2,516 s on 32 vCPUs (Intel Xeon 6975P-C).", "r²SCAN relaxation of the perfect supercell, and band edges in the primitive cell, in our DFT code (216 atoms): 34 s on 32 vCPUs (AMD EPYC)."]}